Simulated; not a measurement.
{"formula": "SrAg2GeSe2S2", "space_group": "C2", "property": "elastic stiffness", "method": {"name": "r²SCAN, from the stresses under strains of about 1% with the atoms relaxed, at 0 K", "program": "dft", "known_error": "In our tests of r²SCAN on semiconductors and insulators without moments, the bulk modulus was typically 6% from the measured one (167 crystals), and the shear modulus 4%, mostly too high (57)."}, "notes": ["The constants are the independent ones, in Voigt's notation, with x along a and y in the plane of a and b.", "The first three moduli are a polycrystal's, as Hill's means of Reuss's and Voigt's bounds, and they give the sound speeds and the Debye temperature. The hydrostatic bulk modulus is a single crystal's, in the limit of zero pressure. The minimum conductivity is Cahill's estimate of what vibrations alone would carry in the same solid fully disordered, at high temperature, and isn't the crystal's.", "An elastically stable crystal can still have unstable vibrations.", "The remaining notes are on the crystal's structure and ground state.", "r²SCAN puts Cu's and Ag's filled d levels too high, so such a compound's gap is typically 0.6 to 1.1 eV too narrow, and can close."], "structure": {"cell": {"a": 10.447, "b": 7.096, "c": 6.952, "beta": 131.37}, "sites": [["Ag", "4c", 0.1927, 0, 0.207], ["Sr", "2a", 0, 0.4992, 0], ["Ge", "2b", 0, 0.0142, 0.5], ["Se", "4c", 0.1662, 0.8131, 0.8604], ["S", "4c", 0.1661, 0.1918, 0.4793]], "relaxed_in": "r²SCAN", "starting_structure": "a calculated one from the Open Quantum Materials Database"}, "values": {"bulk_modulus_GPa": 43.3, "shear_modulus_GPa": 16.0, "young_modulus_GPa": 42.7, "poisson_ratio": 0.34, "elastically_stable": true, "elastic_constants_GPa": {"C11": 75.0, "C12": 35.9, "C13": 37.6, "C22": 48.8, "C23": 35.6, "C33": 73.8, "C44": 16.3, "C55": 19.7, "C66": 18.5, "C15": -12.6, "C25": -5.0, "C35": -11.9, "C46": -0.4}, "density_g_per_cm3": 5.13, "hydrostatic_bulk_modulus_GPa": 40.4, "bulk_modulus_bounds_GPa": [40.4, 46.2], "shear_modulus_bounds_GPa": [15.1, 16.8], "universal_anisotropy_index": 0.7, "bulk_over_shear_modulus": 2.71, "young_moduli_along_x_y_z_GPa": [43.1, 25.5, 43.0], "linear_compressibilities_along_x_y_z_per_TPa": [5.98, 12.8, 6.08], "longitudinal_sound_speed_km_per_s": 3.55, "transverse_sound_speed_km_per_s": 1.76, "mean_sound_speed_km_per_s": 1.98, "debye_temperature_K": 204, "minimum_lattice_thermal_conductivity_W_per_m_K": 0.47}, "ground_state": {"method": "r²SCAN", "program": "dft", "energy_above_hull_meV_per_atom": 8, "magnetic_order": "none"}, "run_times": {"this_property": ["r²SCAN relaxation in a fixed cell for the elastic constants, 9 runs (8 atoms, 294 k-points): from 21 s (5 steps) to 2.2 min (6 steps) on 16 vCPUs, summing to 7.9 min."]}}